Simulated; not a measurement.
{"formula": "In2V2O7", "space_group": "Fd-3m", "property": "band gap and magnetic moments under pressure", "method": {"name": "r²SCAN+U (U = 1 eV on V), from cells of slightly less and more volume with the shape and atoms relaxed, at 0 K", "program": "dft", "known_error": "In our tests of r²SCAN on nine mostly stiff crystals without moments, the gap's dE/d ln V was on average 1.0 eV from the measured one and its dE/dP 7 meV per GPa, though a soft crystal's error per GPa can be many times that, and those tests say nothing of a magnet's slopes."}, "notes": ["The remaining notes are on the crystal's structure and ground state.", "r²SCAN+U can choose the wrong magnetic order, or give one to a crystal that really has none.", "A U can give moments to a compound with one d electron that really has none, as it does the metal SrVO₃, and VO₂, whose ions really pair."], "caution": "Some of these results are doubtful; see the notes after them.", "structure": {"origin_choice": 2, "cell": {"a": 9.844}, "sites": [["In", "16c", 0, 0, 0], ["V", "16d", 0.5, 0.5, 0.5], ["O", "8a", 0.125, 0.125, 0.125], ["O", "48f", 0.4177, 0.125, 0.125]], "relaxed_in": "r²SCAN+U (U = 1 eV on V)", "starting_structure": "a calculated one from the Alexandria database"}, "values": {"gap_slope_with_pressure_meV_per_GPa": -1.8, "gap_slope_with_log_volume_eV": 0.4, "least_direct_gap_slope_with_log_volume_eV": -0.08, "log_moment_slope_with_log_volume": 0.5, "hydrostatic_bulk_modulus_GPa": 217}, "ground_state": {"method": "r²SCAN+U", "program": "dft", "energy_above_hull_meV_per_atom": 69, "band_gap_eV": 0.62, "magnetic_order": "ferromagnetic"}, "notes_on_the_results": {"notes": ["With 2% less and more volume (steps of 0.02 in ln V), and the shape and atoms relaxed, in the same magnetic order, the pressure changes by +4.53 and −4.15 GPa, which is a bulk modulus of 217 GPa.", "The r²SCAN+U gap changes by −9 meV when squeezed and by +7 meV when stretched, so dE/d ln V is 0.40 eV and dE/dP is −1.8 meV per GPa.", "The least direct gap changes by +1 meV when squeezed and by −2 meV when stretched, so its dE/d ln V is −0.08 eV and its dE/dP is 0.4 meV per GPa.", "The integral of the spin density's size, which is 0.22 μB per atom, changes by −0.97% when squeezed and by +1.03% when stretched, so d ln m/d ln V is 0.50. The net moment doesn't change.", "A slope of under 1 eV in the volume is within the method's error, so even its sign is unsure."]}, "run_times": {"this_property": ["r²SCAN+U relaxation in a fixed cell, 3 runs (22 atoms, 6×6×6 k-mesh, spin-polarised): from 29 s (3 steps) to 31 s (2 steps) on 16 vCPUs (Intel Xeon), summing to 90 s.", "r²SCAN+U single point with band energies, 3 runs (22 atoms, 6×6×6 k-mesh, spin-polarised): from 10 s (bands at 23 k-points) to 23 s (bands at 9 k-points) on 16 vCPUs (Intel Xeon), summing to 46 s.", "Together these used 36 vCPU-minutes."]}}